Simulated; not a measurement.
{"material": "amorphous Al₆₁Nb₃₉ oxide", "family": "amorphous high-κ oxides", "design": {"base": "Al", "second": "Nb", "second_percent": 39, "third": null, "third_percent": 0, "fourth": null, "fourth_percent": 0, "nitrogen": 0}, "nominal_atomic_percent": {"Al": 21.11, "Nb": 13.49, "O": 65.4}, "method": "One cell of this glass, which learned potentials quenched from the melt and DFT then relaxed. One cell's values scatter about the glass's. Springs kept the hot anions from pairing. So fast a quench leaves more disorder than a real glass has, and the composition may really crystallise or unmix. VASP then calculated the cells in r²SCAN+rVV10 at one k-point, without spin. A cell counts as relaxed if no force is over 0.15 eV/Å. A learned potential proposes how the ions follow a strain or a field, and directions in which it slides are pinned. That can leave one cell's modulus a fifth too high. The moduli are Voigt's averages, an upper bound. Neighbours are counted within 1.32 times the cation's usual distance to its three nearest anions, and their means are over the cations. The mean bond length averages each kind of bond's median. The formation energy is from the elements' crystals and molecules, whose runs had their own cutoff and k-meshes, with no correction. The electrons' responses are plain r²SCAN's. The spectrum is of independent electrons on a finer mesh, with the empty bands raised by HSE06's shift. Tauc's line is fitted where α is 30,000 to 200,000 per cm, and no gap is given where it ends well below the cells' lowest transitions. The index is at 633 nm, from ε∞ in a finite field, with that spectrum's dispersion.", "check_against_measurements": {"summary": "Against measurements on dense films and bulk glasses of oxides and oxynitrides, this method's mean error, and its root-mean-square error in a change, were: density 1% low and 5% (45 cases); Young's modulus 18% low and 21% (29 cases); index 1% high and 3% (34 cases); dielectric constant κ 3% low and 37% (76 cases); Tauc gap 13% low and 23% (31 cases, and 1 with no value). Over amorphous materials of all sorts, they were 1% high and 2% for 50 bond lengths, and 1% high and 13% for 53 coordination numbers. No formation energy or thermal conductivity was compared.", "properties": {"density": {"bar": "met", "least_change_taken_as_resolved": "12%"}, "Young's modulus": {"bar": "missed, with an error in a change of 21% (23% among films), against a bar of 11% and 64% for predicting no change", "least_change_taken_as_resolved": "26%"}, "refractive index": {"bar": "missed, with an error in a change of 4.1% among films, against a bar of 3.5% and 19% for predicting no change", "least_change_taken_as_resolved": "7%"}, "dielectric constant κ": {"bar": "missed, with an error in a change of 37% (45% among films), against a bar of 15% and 90% for predicting no change", "least_change_taken_as_resolved": "57%"}, "Tauc gap": {"bar": "missed, with an error in a change of 23%, against a bar of 9% and 39% for predicting no change", "least_change_taken_as_resolved": "26%"}, "mean bond length": {"bar": "missed, with an error in a change of 2.7% among films, against a bar of 2% and 22% for predicting no change", "least_change_taken_as_resolved": "4%"}, "mean coordination number": {"bar": "missed, with an error in a change of 13% (15% among films), against a bar of 10% and 69% for predicting no change", "least_change_taken_as_resolved": "17%"}}}, "atoms_in_the_cell": {"Al": 21, "Nb": 13, "O": 64}, "density_g_per_cm3": 4.023, "youngs_modulus_gpa": 138.672, "mean_coordination": 5.147, "mean_bond_length_angstrom": 1.901, "formation_energy_ev_per_atom": -3.069, "bulk_modulus_gpa": 112.721, "shear_modulus_gpa": 53.543, "failures": [], "structure_from_the_learned_potential": {"cubic_cell_side_angstrom": 10.523, "positions_angstrom": {"Al": [[5.537, 5.431, 6.447], [1.987, 3.074, 1.15], [5.247, 0.877, 7.554], [7.63, 0.788, 8.701], [4.457, 5.414, 1.008], [9.164, 4.683, 4.33], [7.518, 1.793, 3.048], [2.969, 10.437, 1.17], [0.21, 7.034, 8.548], [5.203, 8.934, 9.107], [2.073, 8.931, 8.76], [3.263, 7.788, 0.949], [8.387, 7.672, 3.027], [3.062, 5.873, 8.688], [6.424, 9.908, 5.154], [9.636, 9.653, 9.875], [3.245, 9.79, 6.375], [10.229, 3.307, 6.733], [9.505, 2.003, 0.573], [0.52, 4.235, 9.716], [8.451, 5.231, 7.828]], "Nb": [[0.275, 6.159, 1.441], [4.908, 2.197, 0.987], [1.677, 4.536, 4.395], [8.155, 7.675, 6.052], [7.416, 2.759, 5.873], [3.911, 7.445, 4.05], [7.297, 3.877, 10.206], [5.692, 9.397, 2.08], [10.373, 0.107, 6.568], [2.79, 3.395, 7.185], [7.123, 7.208, 10.466], [10.335, 0.051, 2.738], [2.814, 1.577, 3.88]], "O": [[4.834, 0.258, 0.847], [7.349, 3.863, 8.34], [3.769, 9.196, 8.074], [8.905, 3.8, 0.619], [7.788, 8.729, 4.415], [9.205, 1.628, 2.386], [10.105, 0.194, 0.65], [0.06, 5.231, 3.202], [4.225, 6.697, 2.17], [8.217, 8.692, 10.225], [1.964, 7.159, 8.199], [6.503, 2.674, 1.848], [5.224, 8.403, 0.322], [2.175, 4.306, 8.854], [3.96, 2.04, 7.671], [8.994, 6.694, 1.585], [4.205, 5.147, 7.556], [6.853, 1.53, 7.286], [7.098, 6.186, 6.82], [5.348, 8.998, 3.968], [8.546, 6.412, 4.387], [0.041, 3.684, 5.008], [8.646, 4.302, 6.178], [3.074, 3.164, 5.077], [9.197, 0.028, 8.385], [2.463, 6.132, 3.886], [1.845, 4.943, 6.218], [7.006, 8.979, 6.643], [4.415, 1.394, 3.126], [5.908, 3.776, 5.883], [9.453, 6.729, 7.386], [3.567, 6.363, 10.292], [3.598, 9.075, 2.255], [0.09, 5.999, 9.945], [1.543, 10.037, 7.354], [5.537, 2.815, 9.921], [2.651, 9.225, 10.431], [1.396, 4.699, 0.889], [9.709, 8.986, 6.27], [1.717, 0.299, 2.554], [9.765, 8.873, 2.788], [3.011, 8.391, 5.33], [0.564, 2.616, 0.013], [10.015, 4.189, 8.245], [2.907, 1.631, 0.72], [6.989, 0.115, 2.366], [8.001, 3.317, 4.011], [2.526, 0.503, 5.287], [7.087, 1.099, 4.718], [6.024, 10.477, 8.891], [8.039, 1.797, 10.058], [6.152, 5.318, 0.552], [0.334, 8.635, 9.248], [3.801, 3.822, 1.335], [6.911, 7.875, 1.974], [8.053, 5.8, 9.576], [1.526, 7.458, 1.527], [5.011, 6.401, 5.053], [10.435, 0.38, 4.638], [4.929, 10.469, 6.113], [1.751, 2.997, 2.955], [6.167, 7.478, 8.882], [9.291, 1.799, 6.538], [1.243, 2.402, 7.128]]}}, "structure_relaxed_by_dft": {"cubic_cell_side_angstrom": 10.493, "positions_angstrom": {"Al": [[5.512, 5.416, 6.413], [2.01, 3.062, 1.11], [5.226, 0.841, 7.557], [7.61, 0.799, 8.687], [4.462, 5.385, 0.995], [9.092, 4.673, 4.286], [7.493, 1.822, 3.046], [2.96, 10.395, 1.168], [0.218, 7.027, 8.51], [5.203, 8.886, 9.092], [2.085, 8.903, 8.728], [3.272, 7.751, 0.943], [8.375, 7.679, 3.03], [3.027, 5.828, 8.652], [6.409, 9.896, 5.146], [9.619, 9.634, 9.847], [3.22, 9.778, 6.361], [10.326, 3.426, 6.631], [9.502, 1.997, 0.578], [0.449, 4.207, 9.709], [8.445, 5.218, 7.775]], "Nb": [[0.269, 6.157, 1.423], [4.925, 2.175, 0.954], [1.568, 4.467, 4.375], [8.14, 7.68, 6.042], [7.453, 2.755, 5.899], [3.868, 7.414, 4.05], [7.315, 3.864, 10.146], [5.69, 9.369, 2.095], [10.371, 0.197, 6.577], [2.741, 3.297, 7.194], [7.12, 7.176, 10.45], [10.313, 0.066, 2.753], [2.839, 1.597, 3.879]], "O": [[4.821, 0.244, 0.85], [7.367, 3.816, 8.268], [3.791, 9.155, 8.045], [8.979, 3.824, 0.541], [7.768, 8.749, 4.409], [9.186, 1.656, 2.385], [10.077, 0.192, 0.666], [0.042, 5.262, 3.21], [4.175, 6.635, 2.179], [8.198, 8.673, 10.18], [1.966, 7.132, 8.154], [6.535, 2.7, 1.78], [5.214, 8.352, 0.34], [2.148, 4.259, 8.843], [3.908, 1.974, 7.716], [8.949, 6.687, 1.561], [4.089, 5.119, 7.431], [6.822, 1.494, 7.264], [7.075, 6.173, 6.799], [5.325, 8.992, 3.965], [8.523, 6.428, 4.371], [10.455, 3.472, 4.783], [8.708, 4.355, 6.113], [3.044, 3.198, 5.127], [9.201, 0.087, 8.38], [2.432, 6.076, 4.025], [1.405, 4.709, 6.282], [6.963, 8.96, 6.639], [4.448, 1.427, 3.131], [5.927, 3.769, 5.916], [9.431, 6.735, 7.363], [3.573, 6.321, 10.242], [3.594, 9.038, 2.256], [0.102, 6.002, 9.913], [1.571, 10.01, 7.355], [5.547, 2.79, 9.846], [2.659, 9.182, 10.397], [1.359, 4.673, 0.911], [9.672, 9.046, 6.291], [1.733, 0.321, 2.558], [9.771, 8.844, 2.789], [2.978, 8.39, 5.309], [0.599, 2.569, -0.0], [9.977, 4.173, 8.221], [2.923, 1.614, 0.699], [6.971, 0.143, 2.368], [7.894, 3.352, 3.992], [2.475, 0.52, 5.271], [7.088, 1.116, 4.72], [6.025, 10.428, 8.895], [8.022, 1.806, 10.049], [6.159, 5.291, 0.554], [0.347, 8.619, 9.223], [3.804, 3.792, 1.282], [6.895, 7.846, 1.986], [8.039, 5.76, 9.531], [1.546, 7.428, 1.543], [5.021, 6.412, 5.035], [10.375, 0.426, 4.624], [4.895, 10.467, 6.081], [1.805, 3.0, 2.928], [6.154, 7.427, 8.865], [9.274, 1.888, 6.545], [1.212, 2.26, 7.11]]}}, "run_times": ["melt and quench on the learned potential PET-MAD-S 1.6 (with VASP's single points, to correct its pressure), 6 runs (98 to 104 atoms): 7,409 to 9,032 s each on 4 vCPUs (AMD EPYC).", "r²SCAN+rVV10 relaxation in VASP, 6 runs (98 to 104 atoms): 248 to 656 s each on 16 vCPUs (AMD EPYC, Intel Xeon).", "r²SCAN response to a field in VASP, 4 runs (98 to 99 atoms): 1,070 to 2,228 s each on 16 vCPUs (AMD EPYC, Intel Xeon).", "r²SCAN+rVV10 force constants in VASP, 4 runs (98 to 99 atoms): 491 to 949 s each on 16 vCPUs (AMD EPYC, Intel Xeon).", "r²SCAN+rVV10 elastic constants in VASP, 6 runs (98 to 104 atoms): 669 to 1,033 s each on 16 vCPUs (AMD EPYC, Intel Xeon).", "HSE06 levels in VASP, 4 runs (98 to 99 atoms): 130 to 187 s each on 16 vCPUs (AMD EPYC, Intel Xeon).", "r²SCAN optical spectrum in VASP, 4 runs (98 to 99 atoms): 419 to 982 s each on 16 vCPUs (AMD EPYC, Intel Xeon)."]}